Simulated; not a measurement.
{"property": "binding energies and charge levels of a defect pair", "host": "germanium", "formula": "Ge", "space_group": "Fd-3m", "defect": "B on a site of Ge next to an interstitial H", "symbol": "B_Ge–H_i", "method": "The defects' values and the gaps are calculated by DFT, and not measured. The main ones are the hybrid HSE06's, with r²SCAN's beside them where those were obtained. The program is the DFT code, a plane-wave PAW code, at 420 eV, with one mean-value k-point in each supercell. In every functional the cell is held at r²SCAN's lattice, and the host's sites and the distances between them are r²SCAN's. At each charge r²SCAN relaxed many starts in the small cell (sites, bonds made or broken, spins and random moves), and the best of those in the main cell. HSE06 then relaxed the best few at the charges that might be stable, with further starts where a carrier might settle on one atom. In the main cell the lowest states' energies add r²SCAN's change from that k-point to a 2×2×2 mesh. Charged cells have Kumagai and Oba's correction (Phys. Rev. B 89, 195205), by our own code, with the static permittivity. Band edges are the perfect crystal's in the same functional, a hybrid's from a coarse mesh plus r²SCAN's change to a fine one, and they aren't shifted to the measured gap. As a check of the size, r²SCAN's lowest structures were relaxed again in the large cell. There is no spin–orbit coupling, dispersion term or vibrational energy. Each run's spin is collinear and fixed. Open shells with no net spin were tried only on dangling bonds in a covalent crystal, or where some moments had turned over by themselves. Holes on separate anions were mostly tried only with parallel spins, so their net spin is undecided.", "known_error": "Against 60 measured levels of pairs, most of them in Si and none a deep one in an oxide, this method's HSE06 missed by 0.09 eV on average and by at most 0.42, so close levels or spins may be in the wrong order, and 14 of the 60 came out metastable or at or beyond a band's edge. Against 18 measured binding energies HSE06 missed by 0.21 eV on average and by at most 0.74, nearly always binding too strongly. Other functionals' values weren't checked against measurements. Levels in wide-gap oxides and nitrides are probably less sure, since they move with the share of exact exchange. The large cell moved about 95% of r²SCAN's levels and bindings by 0.09 eV or less, though it tends to move a layered host's further. Searching 61 defects again, with three times the random moves, found a lower state in HSE06 for 5 of them, by 0.2 to 0.5 eV, and at 7 of 183 stable charges.", "definitions": "The two parts are nearest neighbours of their kinds of site, and an interstitial lies beside its partner or on an atom beside it. A binding energy is the separate parts' energy less the pair's, so it's positive where they attract. At a fixed charge the parts share it in the cheapest way that their counted states allow, which may leave a hole (h⁺) or an electron (e⁻) to the crystal. At a given Fermi level each has its own stable charge, and electrons come and go at that level. A neutral defect is the lowest of its neutral state and its charged ones with their carriers given to the crystal, at the band's edge or self-trapped. Each charge has the lowest sites, shape and spin that were found for it, so a level may join states on unlike sites. Levels are thermodynamic. Stable charges, structures and unlabelled values are HSE06's. A level at or just beyond an edge is of a localised state, and may lie inside the real gap, above all where HSE06's is too narrow. Another functional's values are for the same charges, from its own valence band, and may lie outside its own gap. They're left out where no such state was obtained in it, or its lowest isn't counted. A state isn't counted if a carrier has over 30% of its weight spread on the far half of the atoms, so shallow, hydrogen-like levels are missing, and such a donor or acceptor shows as charged across the gap. Nor is one in which the host breaks down at an extreme charge, by joining its anions with more holes than the parts bring or by further atoms leaving their sites, though most that have a milder charge's shape do count, as do most pairs with v_O at +2. Such states weren't searched in full. A state's energy is its cell's less the perfect cell's, with its electrons exchanged at the valence band's top and no reservoir for its atoms. Its nearest atoms are in Å from its middle. An atom's moment is the spin in its share of the cell, which can be a neighbour's dangling bond's. A small v is a vacancy.", "notes_with_values_in_HSE06_unless_they_name_another_method": [], "band_gap_eV": {"HSE06": 0.75, "r2SCAN": 0.35}, "binding_energies": {"at_fixed_charge": [{"reaction": "B_Ge(-1) + H_i(+1) → B_Ge–H_i(0)", "binding_eV": {"HSE06": 0.8, "r2SCAN": 0.8, "r2SCAN_in_the_large_cell": 0.79}}], "by_fermi_level_in_HSE06": [{"fermi_level": "the valence band's top", "reaction": "B_Ge(-1) + H_i(+1) → B_Ge–H_i(0)", "binding_eV": {"HSE06": 0.8}}, {"fermi_level": "mid-gap", "reaction": "B_Ge(-1) + H_i(+1) → B_Ge–H_i(0)", "binding_eV": {"HSE06": 0.8}}, {"fermi_level": "the conduction band's bottom", "reaction": "B_Ge(-1) + H_i(-1) → B_Ge–H_i(0) + 2 e⁻", "binding_eV": {"HSE06": 0.2}}], "between_neutral_defects_in_HSE06": {"binding_eV": {"HSE06": 1.47}, "with_their_carriers_in_the_crystal": ["B_Ge(-1)"]}}, "stable_charges_in_HSE06": [0], "charge_transition_levels": [], "levels_at_or_just_beyond_an_edge_in_HSE06": [{"transition": "(0/-2)", "above_valence_band_eV": {"HSE06": 0.75, "r2SCAN": 0.58, "r2SCAN_in_the_large_cell": 0.59}, "below_conduction_band_in_HSE06_eV": -0.01}], "parts_alone": {"B_Ge": {"stable_charges_in_HSE06": [-1], "charge_transition_levels": []}, "H_i": {"stable_charges_in_HSE06": [1, -1], "charge_transition_levels": [{"transition": "(+1/-1)", "above_valence_band_eV": {"HSE06": 0.45, "r2SCAN": 0.28, "r2SCAN_in_the_large_cell": 0.29}, "below_conduction_band_in_HSE06_eV": 0.3}], "levels_of_metastable_charges_between": [{"transition": "(+1/0)", "above_valence_band_eV": {"HSE06": 0.67}, "below_conduction_band_in_HSE06_eV": 0.08}, {"transition": "(0/-1)", "above_valence_band_eV": {"HSE06": 0.23}, "below_conduction_band_in_HSE06_eV": 0.52}]}}, "states": [{"method": "HSE06, with r²SCAN's change to the finer mesh in its energy", "charge": 0, "stable_for_fermi_levels_eV": [0.0, 0.75], "net_spin_μB": 0, "structure": "One B lies on a 4-fold site of Ge, with 1 H at 1.30 Å and 3 Ge at 2.13 Å. One H lies between the sites, with 1 B at 1.30 Å and 1 Ge at 1.75 Å. Those two atoms are 1.30 Å apart.", "energy_eV": {"HSE06": 4125.401}, "of_which_Kumagai_Oba_correction_eV": 0, "nearest_atoms": ["B 0.39 -0.37 0.37", "H -0.39 0.37 -0.37", "Ge -1.37 1.39 -1.39", "Ge 1.52 1.02 1.51", "Ge 1.52 -1.51 -1.02", "Ge -1.00 -1.51 1.51", "Ge -2.66 -0.24 -2.67", "Ge -2.66 2.68 0.24", "Ge 0.27 2.68 -2.68"], "next_state_found": {"method": "HSE06", "higher_by_eV": {"HSE06": 0.38}, "net_spin_μB": 0, "structure": "One B lies on a 4-fold site of Ge, with 4 Ge at 2.11 to 2.15 Å. One H lies between the sites, with 2 Ge at 1.64 to 1.70 Å. Those two atoms are 3.10 Å apart. Of the host's other atoms, these have drawn apart: Ge–Ge from 2.46 to 3.33 Å."}}, {"method": "HSE06, with r²SCAN's change to the finer mesh in its energy", "charge": -1, "stable_for_fermi_levels_eV": null, "net_spin_μB": 1, "structure": "One H lies between the sites, with 1 B at 1.22 Å and 6 Ge at 2.49 to 2.62 Å. One B lies 0.90 Å from a 4-fold site of Ge, with 1 H at 1.22 Å and 3 Ge at 2.11 Å. Those two atoms are 1.22 Å apart. Its largest moments, in μB, are 0.46 on Ge.", "energy_eV": {"HSE06": 4126.556}, "of_which_Kumagai_Oba_correction_eV": 0.109}, {"method": "HSE06, with r²SCAN's change to the finer mesh in its energy", "charge": -2, "stable_for_fermi_levels_eV": null, "net_spin_μB": 0, "structure": "One H lies between the sites, with 1 B at 1.22 Å and 9 Ge at 2.52 to 2.97 Å. One B lies 0.98 Å from a 4-fold site of Ge, with 1 H at 1.22 Å and 3 Ge at 2.10 Å. Those two atoms are 1.22 Å apart.", "energy_eV": {"HSE06": 4126.909}, "of_which_Kumagai_Oba_correction_eV": 0.336}], "search": {"charges_tried": [-4, -3, -2, -1, 0, 1, 2], "r2SCAN_relaxations_in_the_small_cell": 343, "r2SCAN_relaxations_in_the_main_cell": 19, "HSE06_relaxations": 7}, "host_crystal": {"lattice": "relaxed in r²SCAN", "primitive_cell_Å": ["0.0000 2.8377 -2.8377", "-2.8373 -2.8377 0.0000", "0.0000 2.8377 2.8377"], "atoms_Å": ["Ge -2.1280 0.7094 -2.1283", "Ge -0.7093 2.1283 2.1283"], "static_permittivity_in_r2SCAN_xx_yy_zz": [17.6, 17.6, 17.6], "supercells": {"small": {"atoms": 64, "nearest_image_Å": 11.3}, "main": {"atoms": 216, "nearest_image_Å": 17.0, "matrix": [[3, 6, 3], [3, 0, 3], [3, 0, -3]], "k_point": [0.23, -0.23, -0.25]}, "large": {"atoms": 440, "nearest_image_Å": 23.7}}}, "run_times": ["search of many r²SCAN relaxations, four at a time, in the small cell, 11 runs (64 to 65 atoms): 558 to 1,705 s each on 16 vCPUs (AMD EPYC).", "r²SCAN relaxation, in the main cell: 79 s on 32 vCPUs (AMD EPYC).", "r²SCAN relaxation, in the main cell, 19 runs: 6 to 15 s each on one H100.", "HSE06 band edges, in the primitive cell (2 atoms): 10 s on 32 vCPUs (AMD EPYC).", "r²SCAN band edges, in the primitive cell, 2 runs (2 atoms): 6 to 20 s each on 32 vCPUs (AMD EPYC).", "HSE06 relaxation, in the main cell, 8 runs: 16 to 45 s each on one H100.", "r²SCAN single point, in the main cell on 2×2×2 k-points: 239 s on 32 vCPUs (AMD EPYC).", "r²SCAN single point, in the main cell on 2×2×2 k-points, 8 runs: 11 to 20 s each on one H100.", "r²SCAN single point, in the main cell, 4 runs: 5 to 8 s each on one H100.", "r²SCAN relaxation, in the large cell, 3 runs: 14 to 21 s each on one H100."]}